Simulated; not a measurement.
{"series": "Zn on B in BAs", "what_changes": "the dopant's concentration, and with it the shape of its ordered array", "about": "These values are gathered from the members' own records, and the series may have further members that aren't given here. A pair of members is compared in the methods that have both. The methods disagree on it if two put it in opposite orders, each by more than any stated margin, and it's otherwise too close to tell if one is within that margin. Signs are counted likewise. A percentage is null where the mean size is within the margin. Agreement between methods doesn't show that they're right.", "quantities": [{"quantity": "free electrons for each dopant, with holes negative", "methods_and_checks": ["Plane-wave PAW calculations in VASP 6.6.1 (our patched build) of ordered supercells with the undoped lattice, on r²SCAN's structures (with rVV10 in a layered host), with no spin–orbit coupling. Our own script unfolds their bands onto the host's."], "members": [{"member": "1.56% of the B sites (5.7×10²⁰ cm⁻³)", "note": "In LAK it mixes so much with the band that its mass is rough.", "HSE06": -1.0, "r²SCAN": -1.0, "TASK": -1.0, "LAK": -1.0}, {"member": "3.12% of the B sites (1.1×10²¹ cm⁻³)", "HSE06": -1.0, "r²SCAN": -1.0, "TASK": -1.0, "LAK": -1.0}, {"member": "6.25% of the B sites (2.3×10²¹ cm⁻³)", "note": "In HSE06, r²SCAN, TASK and LAK its effect on the Fermi level is uncertain. In HSE06, r²SCAN, TASK and LAK it mixes so much with the band that its mass is rough.", "HSE06": -1.0, "r²SCAN": -1.0, "TASK": -1.0, "LAK": -1.0}], "agreement": {"margin": 0.15, "all methods": {"on_each_member's_sign": {"agree": 3, "disagree": 0}, "on_each_pair's_order": {"agree": 0, "disagree": 0, "too_close_to_tell": 3}}, "r²SCAN against HSE06": {"on_each_member's_sign": {"agree": 3, "disagree": 0}, "on_each_pair's_order": {"agree": 0, "disagree": 0, "too_close_to_tell": 3}, "mean_difference": 0.0, "mean_absolute_difference_as_percent_of_the_mean_size": 0.0, "mean_absolute_difference_in_changes_between_members_as_percent_of_their_mean_size": null}, "TASK against HSE06": {"on_each_member's_sign": {"agree": 3, "disagree": 0}, "on_each_pair's_order": {"agree": 0, "disagree": 0, "too_close_to_tell": 3}, "mean_difference": 0.0, "mean_absolute_difference_as_percent_of_the_mean_size": 0.0, "mean_absolute_difference_in_changes_between_members_as_percent_of_their_mean_size": null}, "LAK against HSE06": {"on_each_member's_sign": {"agree": 3, "disagree": 0}, "on_each_pair's_order": {"agree": 0, "disagree": 0, "too_close_to_tell": 3}, "mean_difference": 0.0, "mean_absolute_difference_as_percent_of_the_mean_size": 0.0, "mean_absolute_difference_in_changes_between_members_as_percent_of_their_mean_size": null}}}, {"quantity": "the change in the gap between the host's band edges, at the undoped lattice, in eV", "methods_and_checks": ["Plane-wave PAW calculations in VASP 6.6.1 (our patched build) of ordered supercells with the undoped lattice, on r²SCAN's structures (with rVV10 in a layered host), with no spin–orbit coupling. Our own script unfolds their bands onto the host's. None of these functionals has the carriers' dynamical screening, which narrows a real doped crystal's gap, and only the hybrid has part of their exchange. The gap's narrowing by carriers missed our check: for Si in β-Ga₂O₃ and Zn in GaAs, HSE06 gave only about 12% of that inferred from measurements, and the meta-GGAs about 5%. For 11 isovalent dopants in tetrahedral hosts and In₂O₃, HSE06's change of gap, with the lattice free, always had the measured sign, and a median error of 0.02 eV, or 18% (15 to 34% in the meta-GGAs). It missed our check on the differences between one host's dopants. The array's shape matters. For 147 dopants in two shapes of cell, scaled to one concentration, r²SCAN's change of gap differed by a median of 0.012 eV (28% of it), and for one in ten by over 0.04 eV, or more than its own size. The edges are the host's own, at Γ and at 0.80 of the way from Γ to X, and each is the mean of any states that the dopant splits, at one k-point of the cell. Its own states, a split-off one or another valley may lie further into the gap."], "members": [{"member": "1.56% of the B sites (5.7×10²⁰ cm⁻³)", "note": "In LAK it mixes so much with the band that its mass is rough.", "HSE06": -0.163, "r²SCAN": -0.132, "TASK": -0.126, "LAK": -0.155}, {"member": "3.12% of the B sites (1.1×10²¹ cm⁻³)", "HSE06": -0.204, "r²SCAN": -0.17, "TASK": -0.167, "LAK": -0.198}, {"member": "6.25% of the B sites (2.3×10²¹ cm⁻³)", "note": "In HSE06, r²SCAN, TASK and LAK its effect on the Fermi level is uncertain. In HSE06, r²SCAN, TASK and LAK it mixes so much with the band that its mass is rough.", "HSE06": -0.32, "r²SCAN": -0.232, "TASK": -0.227, "LAK": -0.272}], "agreement": {"margin": 0.01, "all methods": {"on_each_member's_sign": {"agree": 3, "disagree": 0}, "on_each_pair's_order": {"agree": 3, "disagree": 0}}, "r²SCAN against HSE06": {"on_each_member's_sign": {"agree": 3, "disagree": 0}, "on_each_pair's_order": {"agree": 3, "disagree": 0}, "mean_difference": 0.051, "mean_absolute_difference_as_percent_of_the_mean_size": 22.3, "mean_absolute_difference_in_changes_between_members_as_percent_of_their_mean_size": 36.3}, "TASK against HSE06": {"on_each_member's_sign": {"agree": 3, "disagree": 0}, "on_each_pair's_order": {"agree": 3, "disagree": 0}, "mean_difference": 0.0557, "mean_absolute_difference_as_percent_of_the_mean_size": 24.3, "mean_absolute_difference_in_changes_between_members_as_percent_of_their_mean_size": 35.7}, "LAK against HSE06": {"on_each_member's_sign": {"agree": 3, "disagree": 0}, "on_each_pair's_order": {"agree": 3, "disagree": 0}, "mean_difference": 0.0207, "mean_absolute_difference_as_percent_of_the_mean_size": 9.0, "mean_absolute_difference_in_changes_between_members_as_percent_of_their_mean_size": 26.8}}}, {"quantity": "the change in the gap once the lattice is free, in eV", "methods_and_checks": ["Plane-wave PAW calculations in VASP 6.6.1 (our patched build) of ordered supercells with the undoped lattice, on r²SCAN's structures (with rVV10 in a layered host), with no spin–orbit coupling. Our own script unfolds their bands onto the host's. None of these functionals has the carriers' dynamical screening, which narrows a real doped crystal's gap, and only the hybrid has part of their exchange. The gap's narrowing by carriers missed our check: for Si in β-Ga₂O₃ and Zn in GaAs, HSE06 gave only about 12% of that inferred from measurements, and the meta-GGAs about 5%. For 11 isovalent dopants in tetrahedral hosts and In₂O₃, HSE06's change of gap, with the lattice free, always had the measured sign, and a median error of 0.02 eV, or 18% (15 to 34% in the meta-GGAs). It missed our check on the differences between one host's dopants. The array's shape matters. For 147 dopants in two shapes of cell, scaled to one concentration, r²SCAN's change of gap differed by a median of 0.012 eV (28% of it), and for one in ten by over 0.04 eV, or more than its own size. The edges are the host's own, at Γ and at 0.80 of the way from Γ to X, and each is the mean of any states that the dopant splits, at one k-point of the cell. Its own states, a split-off one or another valley may lie further into the gap. To that is added the undoped host's change of gap, in r²SCAN, under the strain that would free the doped cell."], "members": [{"member": "1.56% of the B sites (5.7×10²⁰ cm⁻³)", "note": "In LAK it mixes so much with the band that its mass is rough.", "HSE06": -0.154, "r²SCAN": -0.123, "TASK": -0.117, "LAK": -0.146}, {"member": "3.12% of the B sites (1.1×10²¹ cm⁻³)", "HSE06": -0.187, "r²SCAN": -0.153, "TASK": -0.15, "LAK": -0.181}, {"member": "6.25% of the B sites (2.3×10²¹ cm⁻³)", "note": "In HSE06, r²SCAN, TASK and LAK its effect on the Fermi level is uncertain. In HSE06, r²SCAN, TASK and LAK it mixes so much with the band that its mass is rough.", "HSE06": -0.286, "r²SCAN": -0.199, "TASK": -0.194, "LAK": -0.239}], "agreement": {"margin": 0.01, "all methods": {"on_each_member's_sign": {"agree": 3, "disagree": 0}, "on_each_pair's_order": {"agree": 3, "disagree": 0}}, "r²SCAN against HSE06": {"on_each_member's_sign": {"agree": 3, "disagree": 0}, "on_each_pair's_order": {"agree": 3, "disagree": 0}, "mean_difference": 0.0507, "mean_absolute_difference_as_percent_of_the_mean_size": 24.2, "mean_absolute_difference_in_changes_between_members_as_percent_of_their_mean_size": 42.4}, "TASK against HSE06": {"on_each_member's_sign": {"agree": 3, "disagree": 0}, "on_each_pair's_order": {"agree": 3, "disagree": 0}, "mean_difference": 0.0553, "mean_absolute_difference_as_percent_of_the_mean_size": 26.5, "mean_absolute_difference_in_changes_between_members_as_percent_of_their_mean_size": 41.7}, "LAK against HSE06": {"on_each_member's_sign": {"agree": 3, "disagree": 0}, "on_each_pair's_order": {"agree": 3, "disagree": 0}, "mean_difference": 0.0203, "mean_absolute_difference_as_percent_of_the_mean_size": 9.7, "mean_absolute_difference_in_changes_between_members_as_percent_of_their_mean_size": 31.1}}}, {"quantity": "the Fermi level's depth into the valence band, in eV", "methods_and_checks": ["Plane-wave PAW calculations in VASP 6.6.1 (our patched build) of ordered supercells with the undoped lattice, on r²SCAN's structures (with rVV10 in a layered host), with no spin–orbit coupling. Our own script unfolds their bands onto the host's. The rise of the absorption edge, or of the Fermi level over the valence edge, missed our check: for 10 donors in oxides and GaN, HSE06's was always above the measured one, by a median of 0.24 eV, or 82%, and the meta-GGAs' by 0.23 to 0.29 eV. It had the right order in 39 of the 41 pairs of one lab's samples that differ by over 0.05 eV. Between two shapes of cell, for 120 donors and acceptors in r²SCAN, the dopant's effect on the Fermi level differed by a median of 0.006 eV (2% of its depth), and for one in ten by over 0.04 eV (9%). Its effect on the mass differed by under 4% of the mass for nine in ten."], "members": [{"member": "1.56% of the B sites (5.7×10²⁰ cm⁻³)", "note": "In LAK it mixes so much with the band that its mass is rough.", "HSE06": 0.231, "r²SCAN": 0.231, "TASK": 0.264, "LAK": 0.222}, {"member": "3.12% of the B sites (1.1×10²¹ cm⁻³)", "HSE06": 0.352, "r²SCAN": 0.352, "TASK": 0.401, "LAK": 0.339}, {"member": "6.25% of the B sites (2.3×10²¹ cm⁻³)", "note": "In HSE06, r²SCAN, TASK and LAK its effect on the Fermi level is uncertain. In HSE06, r²SCAN, TASK and LAK it mixes so much with the band that its mass is rough.", "HSE06": 0.533, "r²SCAN": 0.522, "TASK": 0.589, "LAK": 0.505}], "agreement": {"margin": 0.03, "all methods": {"on_each_member's_sign": {"agree": 3, "disagree": 0}, "on_each_pair's_order": {"agree": 3, "disagree": 0}}, "r²SCAN against HSE06": {"on_each_member's_sign": {"agree": 3, "disagree": 0}, "on_each_pair's_order": {"agree": 3, "disagree": 0}, "mean_difference": -0.00367, "mean_absolute_difference_as_percent_of_the_mean_size": 1.0, "mean_absolute_difference_in_changes_between_members_as_percent_of_their_mean_size": 3.6}, "TASK against HSE06": {"on_each_member's_sign": {"agree": 3, "disagree": 0}, "on_each_pair's_order": {"agree": 3, "disagree": 0}, "mean_difference": 0.046, "mean_absolute_difference_as_percent_of_the_mean_size": 12.4, "mean_absolute_difference_in_changes_between_members_as_percent_of_their_mean_size": 7.6}, "LAK against HSE06": {"on_each_member's_sign": {"agree": 3, "disagree": 0}, "on_each_pair's_order": {"agree": 3, "disagree": 0}, "mean_difference": -0.0167, "mean_absolute_difference_as_percent_of_the_mean_size": 4.5, "mean_absolute_difference_in_changes_between_members_as_percent_of_their_mean_size": 6.3}}}, {"quantity": "the holes' optical mass, in free electron masses", "methods_and_checks": ["Plane-wave PAW calculations in VASP 6.6.1 (our patched build) of ordered supercells with the undoped lattice, on r²SCAN's structures (with rVV10 in a layered host), with no spin–orbit coupling. Our own script unfolds their bands onto the host's. The masses missed our check against measured plasma energies: for 10 pairs of host and dopant, HSE06's median error was 32%, and the meta-GGAs' 19 to 34%. In HSE06, Mo in In₂O₃ got no mass, and counts as a miss. P in Ge was within 1%, Sn in In₂O₃ about 10% too light, C in GaAs 45% too heavy, and Nb in SrTiO₃ 65% too light. Two labs' masses for Al in ZnO themselves differ by a factor of 1.8. Between two shapes of cell, for 120 donors and acceptors in r²SCAN, the dopant's effect on the Fermi level differed by a median of 0.006 eV (2% of its depth), and for one in ten by over 0.04 eV (9%). Its effect on the mass differed by under 4% of the mass for nine in ten."], "members": [{"member": "1.56% of the B sites (5.7×10²⁰ cm⁻³)", "note": "In LAK it mixes so much with the band that its mass is rough.", "HSE06": 0.362, "r²SCAN": 0.356, "TASK": 0.312, "LAK": 0.378}, {"member": "3.12% of the B sites (1.1×10²¹ cm⁻³)", "HSE06": 0.36, "r²SCAN": 0.359, "TASK": 0.322, "LAK": 0.373}, {"member": "6.25% of the B sites (2.3×10²¹ cm⁻³)", "note": "In HSE06, r²SCAN, TASK and LAK its effect on the Fermi level is uncertain. In HSE06, r²SCAN, TASK and LAK it mixes so much with the band that its mass is rough.", "HSE06": 0.382, "r²SCAN": 0.391, "TASK": 0.354, "LAK": 0.402}], "agreement": {"margin": 0.03, "all methods": {"on_each_member's_sign": {"agree": 3, "disagree": 0}, "on_each_pair's_order": {"agree": 0, "disagree": 0, "too_close_to_tell": 3}}, "r²SCAN against HSE06": {"on_each_member's_sign": {"agree": 3, "disagree": 0}, "on_each_pair's_order": {"agree": 0, "disagree": 0, "too_close_to_tell": 3}, "mean_difference": 0.000667, "mean_absolute_difference_as_percent_of_the_mean_size": 1.4, "mean_absolute_difference_in_changes_between_members_as_percent_of_their_mean_size": null}, "TASK against HSE06": {"on_each_member's_sign": {"agree": 3, "disagree": 0}, "on_each_pair's_order": {"agree": 0, "disagree": 0, "too_close_to_tell": 3}, "mean_difference": -0.0387, "mean_absolute_difference_as_percent_of_the_mean_size": 10.5, "mean_absolute_difference_in_changes_between_members_as_percent_of_their_mean_size": null}, "LAK against HSE06": {"on_each_member's_sign": {"agree": 3, "disagree": 0}, "on_each_pair's_order": {"agree": 0, "disagree": 0, "too_close_to_tell": 3}, "mean_difference": 0.0163, "mean_absolute_difference_as_percent_of_the_mean_size": 4.4, "mean_absolute_difference_in_changes_between_members_as_percent_of_their_mean_size": null}}}, {"quantity": "the holes' optical mass over that of the undoped host's rigid bands with as many, less one, in %", "methods_and_checks": ["Plane-wave PAW calculations in VASP 6.6.1 (our patched build) of ordered supercells with the undoped lattice, on r²SCAN's structures (with rVV10 in a layered host), with no spin–orbit coupling. Our own script unfolds their bands onto the host's. Between two shapes of cell, for 120 donors and acceptors in r²SCAN, the dopant's effect on the Fermi level differed by a median of 0.006 eV (2% of its depth), and for one in ten by over 0.04 eV (9%). Its effect on the mass differed by under 4% of the mass for nine in ten."], "members": [{"member": "1.56% of the B sites (5.7×10²⁰ cm⁻³)", "note": "In LAK it mixes so much with the band that its mass is rough.", "HSE06": 11.0, "r²SCAN": 11.0, "TASK": 9.0, "LAK": 14.0}, {"member": "3.12% of the B sites (1.1×10²¹ cm⁻³)", "HSE06": 4.0, "r²SCAN": 5.0, "TASK": 5.0, "LAK": 6.0}, {"member": "6.25% of the B sites (2.3×10²¹ cm⁻³)", "note": "In HSE06, r²SCAN, TASK and LAK its effect on the Fermi level is uncertain. In HSE06, r²SCAN, TASK and LAK it mixes so much with the band that its mass is rough.", "HSE06": 1.0, "r²SCAN": 4.0, "TASK": 4.0, "LAK": 5.0}], "agreement": {"margin": 8.0, "all methods": {"on_each_member's_sign": {"agree": 1, "disagree": 0, "too_close_to_tell": 2}, "on_each_pair's_order": {"agree": 0, "disagree": 0, "too_close_to_tell": 3}}, "r²SCAN against HSE06": {"on_each_member's_sign": {"agree": 1, "disagree": 0, "too_close_to_tell": 2}, "on_each_pair's_order": {"agree": 0, "disagree": 0, "too_close_to_tell": 3}, "mean_difference": 1.33, "mean_absolute_difference_as_percent_of_the_mean_size": null, "mean_absolute_difference_in_changes_between_members_as_percent_of_their_mean_size": null}, "TASK against HSE06": {"on_each_member's_sign": {"agree": 1, "disagree": 0, "too_close_to_tell": 2}, "on_each_pair's_order": {"agree": 0, "disagree": 0, "too_close_to_tell": 3}, "mean_difference": 0.667, "mean_absolute_difference_as_percent_of_the_mean_size": null, "mean_absolute_difference_in_changes_between_members_as_percent_of_their_mean_size": null}, "LAK against HSE06": {"on_each_member's_sign": {"agree": 1, "disagree": 0, "too_close_to_tell": 2}, "on_each_pair's_order": {"agree": 1, "disagree": 0, "too_close_to_tell": 2}, "mean_difference": 3.0, "mean_absolute_difference_as_percent_of_the_mean_size": null, "mean_absolute_difference_in_changes_between_members_as_percent_of_their_mean_size": null}}}, {"quantity": "the lattice's mean linear strain over the dopants' density, in Å³", "methods_and_checks": ["r²SCAN in VASP 6.6.1 (our patched build): the stress of an ordered supercell, relaxed at the undoped lattice, over the host's stiffness. Against measured lattices, for 17 dopants in Si, Ge, diamond, GaAs, GaSb and two oxides, the median error in the strain over the dopants' density was 0.25 Å³, or 9%, with every sign right, which passed our check. In those oxides, Nb's in SrTiO₃ was 1% too large, and Sn's in In₂O₃ 37% too small. It has no layered host."], "members": [{"member": "1.56% of the B sites (5.7×10²⁰ cm⁻³)", "note": "In LAK it mixes so much with the band that its mass is rough.", "r²SCAN": 4.75}, {"member": "3.12% of the B sites (1.1×10²¹ cm⁻³)", "r²SCAN": 4.73}, {"member": "6.25% of the B sites (2.3×10²¹ cm⁻³)", "note": "In HSE06, r²SCAN, TASK and LAK its effect on the Fermi level is uncertain. In HSE06, r²SCAN, TASK and LAK it mixes so much with the band that its mass is rough.", "r²SCAN": 4.64}]}]}